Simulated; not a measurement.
{"material": "amorphous Ge₂₄Sb₁₅Se₄₂Te₁₉", "family": "infrared chalcogenide glasses", "design": {"base": "Se", "second": "Te", "second_percent": 19, "third": "Ge", "third_percent": 24, "fourth": "Sb", "fourth_percent": 15}, "nominal_atomic_percent": {"Ge": 24.0, "Sb": 15.0, "Se": 42.0, "Te": 19.0}, "method": "One cell of this glass, which learned potentials quenched from the melt and DFT then relaxed. One cell's values scatter about the glass's. The melts were cooled under a load, which was chosen to bring six trial glasses near their measured densities. So fast a quench leaves more disorder than a real glass has, and the composition may really crystallise or unmix. VASP then calculated the cells in r²SCAN+rVV10 at one k-point, without spin. A cell counts as relaxed if no force is over 0.15 eV/Å. A learned potential proposes how the ions follow a strain or a field, and directions in which it slides are pinned. That can leave one cell's modulus a fifth too high. The moduli are Voigt's averages, an upper bound. Neighbours are counted within 0.4 Å of the sum of their covalent radii but not across four-membered rings, and their means are over the atoms. The mean bond length averages each kind of bond's median. The formation energy is from the elements' crystals and molecules, whose runs had their own cutoff and k-meshes, with no correction. The electrons' responses are plain r²SCAN's. The spectrum is of independent electrons on a finer mesh, with the empty bands raised by HSE06's shift. Tauc's line is fitted where α is 100,000 to 400,000 per cm. The index is at 1550 nm, from that spectrum alone. The index leaves out the defects' absorption, below the Tauc gap or under 0.25 eV in r²SCAN. A nearly gapless cell's index can be a fifth from the others'.", "check_against_measurements": {"summary": "Against measurements on chalcogenide films and glasses, this method's mean error, and its root-mean-square error in a change, were: density 3% low and 4% (32 cases, and 1 with no value); Young's modulus 14% low and 20% (32 cases); index 7% high and 11% (18 cases); dielectric constant κ 4% high and 24% (8 cases, and 2 with no value); Tauc gap 22% low and 29% (27 cases). Over amorphous materials of all sorts, they were 1% high and 2% for 50 bond lengths, and 1% high and 13% for 53 coordination numbers. Between like materials the Tauc gap did no better than predicting no change. There were too few cases to judge dielectric constant κ. No formation energy or thermal conductivity was compared.", "properties": {"density": {"bar": "met", "least_change_taken_as_resolved": "10%"}, "Young's modulus": {"bar": "missed, with an error in a change of 20%, against a bar of 13% and 44% for predicting no change", "least_change_taken_as_resolved": "22%"}, "refractive index": {"bar": "missed, with an error in a change of 11%, against a bar of 3.5% and 22% for predicting no change", "least_change_taken_as_resolved": "13%"}, "mean bond length": {"bar": "missed, with an error in a change of 2.7% among films, against a bar of 2% and 22% for predicting no change", "least_change_taken_as_resolved": "4%"}, "mean coordination number": {"bar": "missed, with an error in a change of 13% (15% among films), against a bar of 10% and 69% for predicting no change", "least_change_taken_as_resolved": "17%"}}, "failed": {"Tauc gap, between like materials": "an error in a change of 29%, against a bar of 9% and 24% for predicting no change"}}, "atoms_in_the_cell": {"Ge": 24, "Sb": 14, "Se": 42, "Te": 19}, "density_g_per_cm3": 4.945, "youngs_modulus_gpa": 23.123, "mean_coordination": 2.687, "mean_bond_length_angstrom": 2.546, "formation_energy_ev_per_atom": -0.126, "static_dielectric_constant": 18.696, "refractive_index": 3.253, "tauc_gap_ev": 1.112, "bulk_modulus_gpa": 16.831, "shear_modulus_gpa": 9.096, "electronic_dielectric_constant": 9.699, "hse06_gap_between_levels_at_gamma_ev": 0.847, "failures": [], "structure_from_the_learned_potential": {"cubic_cell_side_angstrom": 14.53, "positions_angstrom": {"Ge": [[0.807, 2.132, 7.927], [13.435, 7.391, 4.837], [9.632, 5.116, 9.334], [0.393, 1.359, 11.474], [5.276, 8.873, 7.486], [6.906, 6.591, 10.086], [6.331, 0.395, 13.558], [5.532, 12.023, 4.099], [9.101, 4.282, 3.049], [6.788, 3.759, 2.253], [0.884, 0.537, 4.161], [10.931, 12.254, 8.521], [8.529, 2.924, 6.351], [3.249, 12.286, 3.155], [11.792, 5.134, 1.19], [3.996, 1.27, 2.159], [12.594, 9.631, 6.821], [8.191, 6.504, 0.125], [5.415, 12.794, 7.869], [14.517, 6.144, 1.468], [2.214, 8.423, 12.098], [1.818, 9.523, 9.245], [10.737, 13.214, 0.078], [3.037, 1.95, 13.07]], "Sb": [[3.523, 0.351, 9.656], [3.016, 4.641, 3.448], [8.094, 12.439, 11.493], [5.599, 5.582, 6.701], [5.304, 9.15, 13.382], [12.918, 10.502, 10.74], [12.737, 5.177, 7.544], [9.846, 7.107, 12.586], [2.331, 8.584, 3.666], [13.468, 4.387, 12.5], [8.713, 9.998, 2.121], [13.85, 12.642, 1.759], [13.635, 7.505, 13.788], [9.023, 13.072, 5.734]], "Se": [[9.001, 13.591, 8.299], [3.15, 2.951, 0.72], [9.55, 6.466, 2.111], [14.259, 7.318, 7.108], [14.326, 9.194, 3.586], [0.236, 0.294, 9.35], [6.043, 13.706, 5.697], [3.233, 10.276, 11.023], [5.551, 5.38, 3.463], [3.901, 6.963, 12.925], [6.325, 1.463, 2.65], [8.323, 6.733, 8.137], [6.09, 0.189, 9.072], [2.493, 6.782, 1.757], [0.086, 4.144, 8.991], [10.984, 3.066, 2.279], [0.813, 9.403, 13.761], [5.124, 1.993, 12.041], [3.15, 2.18, 7.786], [8.165, 4.86, 11.228], [0.081, 11.125, 8.878], [2.92, 10.349, 1.826], [6.213, 2.997, 6.87], [1.648, 0.012, 12.992], [0.934, 7.533, 10.302], [3.101, 12.758, 8.183], [14.256, 0.671, 2.085], [3.081, 1.504, 4.344], [11.886, 12.894, 10.611], [12.967, 12.941, 13.806], [6.687, 8.234, 0.987], [3.467, 13.701, 1.229], [10.926, 4.69, 13.38], [12.756, 1.906, 12.192], [11.208, 8.074, 5.293], [9.156, 11.616, 13.764], [9.252, 4.954, 5.316], [11.722, 6.165, 9.796], [14.33, 3.929, 0.43], [1.777, 3.345, 11.575], [6.52, 10.822, 8.423], [2.868, 9.435, 7.142]], "Te": [[7.087, 12.284, 2.033], [7.348, 8.875, 11.429], [10.742, 9.63, 8.975], [4.558, 5.866, 9.386], [11.978, 12.527, 6.17], [9.488, 1.117, 4.723], [10.108, 2.743, 8.446], [11.391, 9.062, 14.138], [6.829, 4.319, 14.246], [5.479, 12.592, 12.371], [8.575, 0.734, 11.927], [9.816, 1.11, 14.416], [13.953, 5.069, 3.844], [11.068, 12.517, 2.598], [8.371, 9.186, 4.817], [2.803, 5.536, 6.061], [5.578, 9.49, 4.753], [13.853, 1.807, 5.808], [1.192, 12.565, 4.781]]}}, "structure_relaxed_by_dft": {"cubic_cell_side_angstrom": 14.559, "positions_angstrom": {"Ge": [[0.77, 2.076, 7.935], [13.547, 7.233, 4.924], [9.345, 5.277, 9.349], [0.409, 1.381, 11.531], [5.31, 8.865, 7.764], [6.468, 7.052, 9.655], [6.502, 0.182, 13.635], [5.558, 11.799, 4.151], [9.087, 4.194, 2.963], [6.728, 3.746, 2.169], [1.029, 0.504, 4.159], [10.902, 12.088, 8.585], [8.5, 2.857, 6.231], [3.322, 12.125, 3.142], [11.915, 5.152, 1.148], [4.03, 1.18, 2.12], [12.431, 9.379, 6.881], [8.193, 6.561, 0.168], [5.472, 12.821, 7.89], [14.154, 6.571, 1.488], [2.372, 8.991, 12.185], [1.84, 9.569, 9.234], [10.79, 13.596, 0.189], [3.082, 1.84, 13.146]], "Sb": [[3.529, 0.377, 9.619], [2.514, 4.597, 3.408], [8.27, 12.248, 11.598], [5.596, 5.303, 6.405], [5.599, 9.998, 14.09], [12.894, 10.189, 10.804], [12.617, 5.056, 7.619], [9.672, 7.502, 12.631], [2.413, 8.436, 3.666], [13.517, 4.504, 12.502], [8.753, 9.708, 2.254], [13.976, 12.796, 1.649], [13.679, 7.752, 13.516], [9.202, 13.027, 5.695]], "Se": [[9.052, 13.524, 8.273], [2.974, 2.809, 0.772], [9.664, 6.387, 2.076], [14.063, 7.326, 7.337], [14.436, 9.111, 3.747], [0.258, 0.263, 9.422], [6.095, 13.57, 5.666], [3.179, 10.731, 10.807], [5.307, 5.21, 3.294], [4.093, 7.894, 13.36], [6.383, 1.39, 2.364], [8.246, 6.708, 7.845], [6.113, 0.204, 9.065], [2.344, 6.698, 1.742], [0.138, 4.16, 8.899], [11.056, 3.051, 2.202], [0.582, 9.912, 13.479], [5.237, 1.865, 12.257], [3.1, 2.153, 7.716], [7.965, 5.46, 11.255], [14.471, 10.905, 8.813], [2.908, 10.234, 1.786], [6.159, 2.7, 6.15], [1.672, 14.473, 12.949], [1.389, 7.585, 10.495], [3.137, 12.82, 8.126], [14.441, 0.774, 2.105], [3.238, 1.45, 4.343], [11.873, 12.636, 10.683], [12.979, 13.297, 13.84], [6.727, 8.148, 1.35], [3.564, 13.571, 1.243], [11.049, 4.944, 13.372], [12.829, 2.0, 12.26], [11.25, 7.804, 5.227], [9.209, 11.946, 14.021], [9.259, 4.887, 5.227], [11.575, 6.038, 9.847], [14.408, 4.231, 0.411], [1.901, 3.262, 11.613], [6.561, 10.835, 8.531], [2.93, 9.409, 7.161]], "Te": [[7.199, 12.085, 2.128], [7.456, 9.349, 12.027], [10.59, 9.479, 9.017], [4.777, 5.08, 9.108], [12.02, 12.41, 6.26], [9.724, 1.091, 4.77], [9.732, 2.83, 8.549], [11.467, 9.294, 14.192], [6.882, 4.378, 14.197], [5.526, 12.583, 12.187], [8.59, 0.73, 11.938], [9.841, 1.449, 14.37], [14.0, 4.822, 4.235], [11.257, 12.665, 2.603], [8.456, 9.144, 5.0], [2.763, 5.527, 6.022], [5.658, 9.282, 4.929], [13.892, 1.487, 5.855], [1.26, 12.541, 4.716]]}}, "run_times": ["melt and quench on a learned NEP in LAMMPS, and an anneal on PET-MAD-S 1.6, 6 runs (95 to 101 atoms): 962 to 1,019 s each on 4 vCPUs (AMD EPYC).", "r²SCAN+rVV10 relaxation in VASP, 6 runs (95 to 101 atoms): 416 to 4,413 s each on 16 vCPUs (AMD EPYC, Intel Xeon).", "r²SCAN response to a field in VASP, 4 runs (95 to 101 atoms): 1,569 to 3,709 s each on 16 vCPUs (AMD EPYC).", "r²SCAN+rVV10 force constants in VASP, 4 runs (95 to 101 atoms): 500 to 769 s each on 16 vCPUs (AMD EPYC, Intel Xeon).", "r²SCAN+rVV10 elastic constants in VASP, 6 runs (95 to 101 atoms): 667 to 1,718 s each on 16 vCPUs (AMD EPYC, Intel Xeon).", "HSE06 levels in VASP, 4 runs (95 to 101 atoms): 196 to 283 s each on 16 vCPUs (AMD EPYC).", "r²SCAN optical spectrum in VASP, 4 runs (95 to 101 atoms): 372 to 768 s each on 16 vCPUs (AMD EPYC, Intel Xeon)."]}